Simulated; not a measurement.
{"reaction": "Y(dmp)3 → Y(dmp)2 + dmp", "what": "Loss of dmp from tris(3-dimethylaminopropyl)yttrium as a radical, in the gas", "ligands": {"dmp": "3-dimethylaminopropyl"}, "about": "Each species is calculated as one uncharged molecule in vacuum, in its lowest form found, whatever its form in a real solid, liquid or vapour. Molecules are chosen to fill series, and some have never been made.", "series": ["Loss of dmp from M(dmp)3 as a radical, in the gas", "Loss of X from YX3 as a radical, in the gas"], "method": {"program": "The DFT code, in Gaussian basis sets, with all electrons and scalar relativity (X2C).", "structures": "Shapes, conformers and spins were searched with the learned potential OrbMol-v2. The lowest few of each spin were then relaxed in PBE0-D3(BJ), which also gave the harmonic vibrations. That used x2c-TZVPPall on C and H, and the energies' basis on other atoms.", "energies": "Single points on those structures, each with a search for lower electronic states, in x2c-TZVPPall (quadruple zeta from K on) with added diffuse functions, and with no counterpoise correction. Open shells are unrestricted, and so is a singlet where that lowers it. Each species has the spin that is lowest in ωB97M-V, which is the main method. ωB97M(2) is a double hybrid. Its second-order term can fail badly for a partly filled d shell, above all in the first row.", "thermal_terms": "An ideal gas at 1 bar, of rigid rotors with PBE0-D3(BJ)'s unscaled harmonic vibrations. The entropy of modes under about 100 cm⁻¹ is damped by Grimme's formula. Only one conformer counts, so entropies and free energies of floppy molecules are rough. All the methods share these terms, and the spin–orbit shift.", "charges_and_bond_orders": "Intrinsic charges and spin populations come from the DFT code's own form of intrinsic atomic orbitals, and bond orders are Wiberg–Mayer indices in similar orbitals.", "spin_orbit_coupling": "Its shift is that of self-consistent two-component PBE0, in a triple-zeta basis with spin–orbit core potentials on heavy atoms. A light degenerate radical has its first-order lowering instead, and a free F, Cl or Br atom has its hydride's shift plus that lowering (an atom's from the DFT code's built-in PBE atom)."}, "check_against_measurements": "This reaction counts as unchecked, as the check had too few cases like it. On 30 measured transition metals' bond enthalpies (nearly all to F, Cl or methyl, and none of them to Zr or Hf), ωB97M-V is off by a mean of 18 kJ/mol (4.8%), and passes the marks that were set beforehand.", "check_of_the_search": "Of 139 random reactions that were searched again, with 2.5 times the effort and other random starts, 0 of 263 species and 2 of 32 saddles came out over 4 kJ/mol lower. The largest fall in a barrier was 41 kJ/mol (13%). The reaction enthalpies moved by a mean of 0.1 kJ/mol (0.04%). That leaves out 1 whose repeat hadn't ended.", "doubts": ["Some of these results are doubtful; see the notes after them."], "products_less_reactants": {"enthalpy_at_298_K_kJ_per_mol": {"ωB97M-V": 360.7, "PBE0-D3(BJ)": 319.6, "r²SCAN-D4": 306.7, "ωB97M(2)": 345.1}, "agreement": "The 4 values agree on its sign. They span 54 kJ/mol, or 15% of ωB97M-V's.", "its_parts_kJ_per_mol": {"ωB97M-V electronic energy": 369.8, "spin–orbit shift": -0.1, "PBE0-D3(BJ) zero-point energy": -11.9, "heating to 298 K": 2.8}, "PBE0-D3(BJ)_entropy_at_298_K_J_per_mol_K": 233, "ωB97M-V_Gibbs_energy_at_1_bar_kJ_per_mol": {"298 K": 291, "500 K": 243, "700 K": 196}, "D3(BJ)_dispersion's_part_of_PBE0's_value_kJ_per_mol": 39.8}, "the_broken_bond_in_PBE0-D3(BJ)": {"ligand": "dmp", "binds": "by 2 of its 2 possible donor atoms", "distances_Å": {"Y–C": 2.439, "Y–N": 2.708}, "sum_of_those_bonds'_orders": 0.84, "ligand's_intrinsic_charge_e": -0.44, "ligand's_Bader_charge_e": -0.7, "electronic_energy_to_part_the_unrelaxed_fragments_kJ_per_mol": 392, "their_relaxation_afterwards_kJ_per_mol": {"the rest": -9, "the ligand": -54}}, "ceilings_on_the_rate": {"method": "A rough ceiling, as no path was searched: the equilibrium constant, times the rate at which the two products would rejoin if every collision of hard spheres 5 Å across did so, and at most kT/h. A barrier to rejoining, a change of spin or the need to line up makes the real rate lower, perhaps by powers of ten. It's the forward rate alone, in the high-pressure limit, so a small molecule at a reactor's pressure can be far slower, and a surface far faster. The rates aren't checked against measurements, and an error of 10 kJ/mol changes one 8-fold at 300 °C. The methods share their entropies, whose error can be tenfold too, and isn't in the spread.", "200 °C": {"log10_of_the_rate_per_s": {"ωB97M-V": -17.9, "PBE0-D3(BJ)": -13.3, "r²SCAN-D4": -11.9, "ωB97M(2)": -16.2}, "spread_across_methods_in_powers_of_ten": 6.0, "in_ωB97M-V": {"set_by": "the products' parting", "ΔH_kJ_per_mol": 359, "log10_of_the_prefactor_of_exp(−ΔH/RT)_per_s": 21.8}}, "300 °C": {"log10_of_the_rate_per_s": {"ωB97M-V": -10.9, "PBE0-D3(BJ)": -7.2, "r²SCAN-D4": -6.0, "ωB97M(2)": -9.5}, "spread_across_methods_in_powers_of_ten": 4.9, "in_ωB97M-V": {"set_by": "the products' parting", "ΔH_kJ_per_mol": 358, "log10_of_the_prefactor_of_exp(−ΔH/RT)_per_s": 21.7}}, "400 °C": {"log10_of_the_rate_per_s": {"ωB97M-V": -6.1, "PBE0-D3(BJ)": -2.9, "r²SCAN-D4": -1.9, "ωB97M(2)": -4.9}, "spread_across_methods_in_powers_of_ten": 4.2, "in_ωB97M-V": {"set_by": "the products' parting", "ΔH_kJ_per_mol": 357, "log10_of_the_prefactor_of_exp(−ΔH/RT)_per_s": 21.6}}}, "species": [{"species": "Y(dmp)3", "name": "tris(3-dimethylaminopropyl)yttrium", "formula": "C15H36N3Y", "spin": "singlet", "starts_relaxed": {"by the learned potential": 32, "by DFT, until clearly higher": 2}, "in_PBE0-D3(BJ)": {"bonds_to_the_centre": [{"ligand": "dmp", "count": 1, "binds": "by 2 of its 2 possible donor atoms", "distances_Å": {"Y–C": 2.451, "Y–N": 2.548}, "sum_of_those_bonds'_orders": 0.9, "ligand's_intrinsic_charge_e": -0.41}, {"ligand": "dmp", "count": 1, "binds": "by 2 of its 2 possible donor atoms", "distances_Å": {"Y–C": 2.439, "Y–N": 2.708}, "sum_of_those_bonds'_orders": 0.84, "ligand's_intrinsic_charge_e": -0.44}, {"ligand": "dmp", "count": 1, "binds": "by 2 of its 2 possible donor atoms", "distances_Å": {"Y–C": 2.434, "Y–N": 2.593}, "sum_of_those_bonds'_orders": 0.9, "ligand's_intrinsic_charge_e": -0.4}], "angles_degrees": {"C–Y–C": [103, 110, 143], "C–Y–N": [69, 72, 73, 88, 92, 115, 154], "N–Y–N": [89, 117, 149]}, "centre's_charge_e": {"intrinsic": 1.24, "Bader": 2.06}, "dipole_moment_D": 2.8, "highest_filled_level_eV": -4.77, "orbital_gap_eV": 4.44, "zero_point_energy_kJ_per_mol": 1310.0, "entropy_at_298_K_J_per_mol_K": 690, "strongest_harmonic_infrared_bands_[cm⁻¹,km/mol]": [[877, 175], [1002, 105], [2979, 468], [2990, 365], [3035, 98]], "atoms_Å": "Y 0.000 0.000 0.000; C -0.359 2.418 0.175; C 0.930 3.206 -0.045; C 1.858 2.492 -1.015; N 2.209 1.130 -0.577; C 2.905 0.420 -1.645; C 3.080 1.173 0.592; H -0.989 2.547 -0.726; H -0.941 2.871 0.989; H 1.450 3.360 0.907; H 0.780 4.219 -0.447; H 1.350 2.390 -1.979; H 2.781 3.067 -1.193; H 3.118 -0.601 -1.326; H 3.854 0.916 -1.894; H 2.280 0.379 -2.534; H 2.606 1.724 1.401; H 4.032 1.669 0.352; H 3.284 0.157 0.930; C 1.157 -1.879 1.040; C 1.029 -2.080 2.541; C -0.303 -1.572 3.065; N -0.607 -0.199 2.631; C -1.882 0.217 3.190; C 0.420 0.720 3.106; H 2.177 -2.117 0.711; H 0.530 -2.641 0.533; H 1.113 -3.126 2.872; H 1.839 -1.559 3.064; H -1.108 -2.211 2.687; H -0.341 -1.624 4.166; H -1.851 0.237 4.290; H -2.135 1.216 2.834; H -2.669 -0.478 2.895; H 1.382 0.454 2.672; H 0.515 0.678 4.201; H 0.165 1.735 2.804; C -0.148 -0.678 -2.333; C -1.523 -1.207 -2.712; C -2.608 -0.403 -2.025; N -2.499 -0.416 -0.554; C -3.439 0.558 -0.012; C -2.808 -1.743 -0.034; H 0.034 0.249 -2.904; H 0.632 -1.379 -2.657; H -1.619 -2.263 -2.437; H -1.745 -1.178 -3.790; H -2.518 0.642 -2.335; H -3.618 -0.741 -2.308; H -3.416 0.543 1.075; H -4.466 0.343 -0.339; H -3.164 1.558 -0.347; H -2.076 -2.470 -0.384; H -3.806 -2.077 -0.352; H -2.781 -1.729 1.056"}}, {"species": "Y(dmp)2", "name": "bis(3-dimethylaminopropyl)yttrium", "formula": "C10H24N2Y", "spin": "doublet", "⟨S²⟩_in_ωB97M-V": 0.751, "starts_relaxed": {"by the learned potential": 32, "by DFT, until clearly higher": 3}, "in_PBE0-D3(BJ)": {"bonds_to_the_centre": [{"ligand": "dmp", "count": 2, "binds": "by 2 of its 2 possible donor atoms", "distances_Å": {"Y–C": 2.389, "Y–N": 2.502}, "sum_of_those_bonds'_orders": 0.99, "ligand's_intrinsic_charge_e": -0.38}], "angles_degrees": {"C–Y–C": [108], "C–Y–N": [74, 91], "N–Y–N": [155]}, "centre's_charge_e": {"intrinsic": 0.76, "Bader": 1.35}, "centre's_intrinsic_spin_population": 0.86, "dipole_moment_D": 2.21, "highest_filled_level_eV": -2.7, "orbital_gap_eV": 2.2, "zero_point_energy_kJ_per_mol": 871.5, "entropy_at_298_K_J_per_mol_K": 554, "strongest_harmonic_infrared_bands_[cm⁻¹,km/mol]": [[875, 103], [1460, 113], [1493, 145], [3000, 491], [3100, 101]], "atoms_Å": "Y 0.000 0.000 0.000; C -0.741 -2.193 -0.593; C -0.196 -2.638 -1.948; C 1.169 -2.032 -2.229; N 1.163 -0.560 -2.143; C 2.525 -0.042 -2.227; C 0.352 0.027 -3.207; H -0.285 -2.817 0.195; H -1.819 -2.384 -0.531; H -0.888 -2.352 -2.746; H -0.086 -3.726 -2.048; H 1.881 -2.386 -1.477; H 1.557 -2.336 -3.214; H 2.514 1.044 -2.116; H 2.985 -0.289 -3.193; H 3.130 -0.466 -1.426; H -0.689 -0.282 -3.112; H 0.719 -0.281 -4.196; H 0.386 1.115 -3.135; C 2.043 -0.206 1.221; C 1.806 -0.328 2.725; C 0.489 -1.023 3.029; N -0.660 -0.361 2.385; C -1.864 -1.170 2.543; C -0.888 0.968 2.948; H 2.821 0.539 1.014; H 2.445 -1.164 0.847; H 2.589 -0.887 3.255; H 1.806 0.663 3.189; H 0.523 -2.044 2.638; H 0.306 -1.094 4.112; H -2.131 -1.280 3.603; H -2.698 -0.696 2.023; H -1.704 -2.158 2.113; H -0.030 1.615 2.765; H -1.058 0.911 4.032; H -1.758 1.422 2.472"}}, {"species": "dmp", "name": "3-dimethylaminopropyl radical", "formula": "C5H12N", "smiles": "[CH2]CCN(C)C", "spin": "doublet", "⟨S²⟩_in_ωB97M-V": 0.753}], "notes_on_the_results": {"doubts": ["Without the double hybrid the functionals' values of the reaction energy still span 54 kJ/mol, and no CCSD(T) decides between them."]}, "run_times": ["search over shapes, conformers and spins, with the learned potential OrbMol-v2, 3 runs (18 to 55 atoms): 28 to 745 s each on 4 vCPUs (AMD EPYC, Intel Xeon).", "PBE0-D3(BJ) relaxations and vibrations, in the DFT code (55 atoms): 560 s on 32 vCPUs (AMD EPYC).", "single points in four functionals, with PBE0's charges and bond orders, in the DFT code (55 atoms): 295 s on 32 vCPUs (AMD EPYC).", "PBE0-D3(BJ) relaxations and vibrations, in the DFT code (37 atoms): 2,057 s on 16 vCPUs (AMD EPYC).", "single points in four functionals, with PBE0's charges and bond orders, in the DFT code (37 atoms): 739 s on 16 vCPUs (AMD EPYC).", "PBE0-D3(BJ) relaxations and vibrations, in the DFT code (18 atoms): 72 s on 8 vCPUs (AMD EPYC).", "single points in four functionals, with PBE0's charges and bond orders, in the DFT code (18 atoms): 45 s on 8 vCPUs (AMD EPYC).", "PBE0 single points without and with spin–orbit coupling, in the DFT code, 2 runs (37 to 55 atoms): 92 to 322 s each on 16 vCPUs (AMD EPYC).", "PBE0 single points without and with spin–orbit coupling, in the DFT code (18 atoms): 68 s on 4 vCPUs (AMD EPYC).", "PBE0-D3(BJ) single points of the two unrelaxed fragments, in the DFT code (37 atoms): 39 s on 16 vCPUs (AMD EPYC)."]}